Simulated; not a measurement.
{"formula": "Ti3Fe4As4", "space_group": "Pm", "property": "band gap", "method": {"name": "HSE06, without phonons or spin–orbit coupling", "program": "dft", "known_error": "In our tests HSE06 closed several narrow gaps, of up to 0.3 eV, and an optical one of 0.75 eV. A zero can also be false where the real crystal has a lower symmetry."}, "notes": ["The run keeps the crystal's symmetry, so it could miss a gap that needs orbitals or charges to order.", "The remaining notes are on the crystal's structure and ground state.", "r²SCAN puts the magnetic metals Cr, Fe and Co too low in energy beside many of their compounds, so one that has been made can seem unstable, most of all where that element is among its competing phases.", "r²SCAN can give a metal moments that are too large, or that the real one lacks, and can choose the wrong order."], "structure": {"cell": {"a": 6.307, "b": 3.565, "c": 7.43, "beta": 90.82}, "sites": [["Ti", "1a", 0, 0, 0], ["Ti", "1a", 0.4948, 0, 0.15], ["Ti", "1b", 0.6003, 0.5, 0.4958], ["Fe", "1a", 0.4388, 0, 0.7641], ["Fe", "1a", 0.9213, 0, 0.3789], ["Fe", "1b", 0.1846, 0.5, 0.2674], ["Fe", "1b", 0.675, 0.5, 0.872], ["As", "1a", 0.2969, 0, 0.4665], ["As", "1a", 0.8283, 0, 0.6883], ["As", "1b", 0.2873, 0.5, 0.9448], ["As", "1b", 0.7934, 0.5, 0.1843]], "relaxed_in": "r²SCAN", "starting_structure": "a calculated one from the Open Quantum Materials Database"}, "values": {"band_gap_eV": 0.0}, "ground_state": {"method": "r²SCAN", "program": "dft", "energy_above_hull_meV_per_atom": 38, "band_gap_eV": 0.0, "magnetic_order": "antiferromagnetic"}, "run_times": {"this_property": ["HSE06 single point with band energies (22 atoms, 70 k-points, bands at 15 k-points, spin-polarised): 3.3 min on 32 vCPUs (AMD EPYC).", "HSE06 single point (22 atoms, 70 k-points, spin-polarised): 3.0 min on 32 vCPUs (Intel Xeon).", "Together these used 3.4 vCPU-hours."]}}